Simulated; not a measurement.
{"formula": "ZnTa2N4", "space_group": "Fd-3m", "property": "electronic permittivity and Born charges", "method": {"name": "HSE06 perturbation theory, with the ions held, on the structure from r²SCAN", "program": "dft", "known_error": "In our tests of HSE06 on 19 crystals without moments, the electronic permittivity was typically 2% from the measured one, and at worst 35% too low."}, "notes": ["The indices and the reflectance, at normal incidence, hold well below the gap and above the vibrations, and the polarisability is by Clausius and Mossotti's relation.", "Tensors have x along a and y in the plane of a and b, and a Born tensor is that of the atom at its site's listed position, with a row for each direction of the field.", "The values leave out spin–orbit coupling."], "caution": "Some of these results are doubtful; see the notes after them.", "structure": {"origin_choice": 2, "cell": {"a": 8.728}, "sites": [["Zn", "8a", 0.125, 0.125, 0.125], ["Ta", "16d", 0.5, 0.5, 0.5], ["N", "32e", 0.2609, 0.2609, 0.2609]], "relaxed_in": "r²SCAN", "starting_structure": "a calculated one from the Alexandria database"}, "values": {"electronic_permittivity": 9.15, "refractive_index": 3.02, "principal_refractive_indices": [3.025, 3.025, 3.025], "birefringence": 0.0, "reflectance_below_the_gap": 0.253, "electronic_polarisability_Å3_per_formula_unit": 14.5, "electronic_permittivity_tensor": [[9.15, 0, 0], [0, 9.15, 0], [0, 0, 9.15]], "born_charges_e": [{"site": "Zn", "mean": 2.7}, {"site": "Ta", "mean": 7.28, "tensor": [[7.28, 2.3, 2.3], [2.3, 7.28, 2.3], [2.3, 2.3, 7.28]]}, {"site": "N", "mean": -4.31, "tensor": [[-4.31, 0.53, 0.53], [0.53, -4.31, 0.53], [0.53, 0.53, -4.31]]}]}, "ground_state": {"method": "r²SCAN", "program": "dft", "energy_above_hull_meV_per_atom": 30, "magnetic_order": "none"}, "notes_on_the_results": {"notes": ["Where the gap without exact exchange is narrow or closed, as it is here, HSE06's electronic permittivity can be far off.", "The structure's stability wasn't tested in HSE06. In r²SCAN a vibration at Γ is imaginary, at 151i cm⁻¹.", "The remaining notes are on the crystal's structure and ground state.", "At its size, the gap in r²SCAN is typically 20 to 40% too narrow, by our tests, and can be under half the real one."]}, "run_times": {"this_property": ["HSE06 single point (14 atoms, 4×4×4 k-mesh): 14 s on 16 vCPUs (AMD EPYC).", "HSE06 DFPT permittivity and Born charges with their ground state (14 atoms, 4×4×4 k-mesh, 4×4×4 k-mesh for the field's response in a reduced basis, 8×8×8 k-mesh for the sum of the electric susceptibility, 3×3×3 k-mesh for the exact exchange in that response): 6.4 min on 16 vCPUs (AMD EPYC).", "Together these used 1.8 vCPU-hours."]}}